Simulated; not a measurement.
{"formula": "Y4Co7Sn6", "space_group": "Im-3m", "property": "magnetic ground state among collinear orders", "method": {"name": "r²SCAN", "program": "dft", "known_error": "On metals of V to Ni other than oxides and halides in our tests, it told rightly whether a magnet has a net moment or is an antiferromagnet in 82 of 96, made strong magnets' net moments 14% too large on average, and gave moments to 13 of 22 that have no magnetic order. Its competing phases and elements may have used any of our builds. Put on one zero, their energies agreed within 0.13 meV per atom in nine of ten, but about one magnetic run in fifty ended in another state."}, "notes": ["The moments are spins alone, and a site's is that within a sphere whose radius is about 0.4 of its atom's shortest bond.", "A label such as Co1 counts that element's sites, in the structure's order.", "The values with spin–orbit coupling rest on a further run, with no atom moved and the spins started along c. All the others leave it out.", "r²SCAN puts the magnetic metals Cr, Fe and Co too low in energy beside many of their compounds, so one that has been made can seem unstable, most of all where that element is among its competing phases.", "Plain r²SCAN's moments in the antiferromagnetic metals that we tested were about right where the measured ones are large, but 1 to 2 μB too high where those are about 2 μB or less. Plain r²SCAN also gives moments, small or large, to many metals that have no magnetic order."], "caution": "Some of these results are doubtful; see the notes after them.", "structure": {"cell": {"a": 8.62}, "sites": [["Y", "8c", 0.25, 0.25, 0.25], ["Co", "2a", 0, 0, 0], ["Co", "12d", 0.25, 0, 0.5], ["Sn", "12e", 0.3167, 0, 0]], "relaxed_in": "r²SCAN", "starting_structure": "a guess, made by putting other elements into a known structure and scaling its cell"}, "values": {"magnetic_order": "antiferromagnetic", "kind_of_order_is_decided_in_this_method": true, "net_moment_μB_per_formula_unit": 0.0, "site_moments_μB": {"Co1": [1.38, -1.38], "Co2": [1.65, -1.65, 1.61, -1.61], "Sn": [0.05, -0.05, 0.0]}, "with_spin_orbit": {"sizes_of_spin_moments_μB": {"Co": {"from": 1.36, "to": 1.66}}}, "without_it_on_the_same_k_points": {"sizes_of_spin_moments_μB": {"Co": {"from": 1.37, "to": 1.66}}}, "list_of_orders": [{"order": "the ground state's order (spins opposed in 1/3 of the Co2–Co2 pairs at 3.04 Å, none at 4.30 Å and half of the Co1–Co2 pairs at 4.80 Å)", "energy_meV_per_magnetic_atom": -38}, {"order": "spins opposed in 2/3 of the Co2–Co2 pairs at 3.04 Å, none at 4.30 Å and 2/3 of the Co1–Co2 pairs at 4.80 Å", "energy_meV_per_magnetic_atom": -28}, {"order": "spins opposed in 2/3 of the Co2–Co2 pairs at 3.04 Å, 1/3 at 4.30 Å and half of the Co1–Co2 pairs at 4.80 Å", "energy_meV_per_magnetic_atom": -17.9}, {"order": "spins opposed in none of the Co2–Co2 pairs at 3.04 Å, none at 4.30 Å and all of the Co1–Co2 pairs at 4.80 Å (1.1 to 1.7 μB on Co)", "energy_meV_per_magnetic_atom": 0}, {"order": "spins opposed in all of the Co2–Co2 pairs at 3.04 Å, none at 4.30 Å and half of the Co1–Co2 pairs at 4.80 Å", "energy_meV_per_magnetic_atom": 1.2}]}, "ground_state": {"method": "r²SCAN", "program": "dft", "energy_above_hull_meV_per_atom": 144}, "notes_on_the_results": {"notes": ["By their coarse meshes of k-points, the list's energies can be several meV off.", "Spins are opposed in 1/3 of the Co2–Co2 pairs at 3.05 Å and in none at 4.31 Å.", "This is the lowest state found from 14 collinear starts. The list's distances and energies, per Co, are from rougher runs with fewer k-points, on the structure relaxed from parallel spins. With the two compared states relaxed and with the full k-points, this state lies 53 meV per Co below the state that parallel spins led to. Some spins of a parallel start turned over by themselves, so there is no relaxed parallel state to compare with. The list leaves out further states, from −7.2 up.", "By our own fit to the orders' energies, the couplings compete. So a non-collinear order, which this search leaves out, is likely to be lower.", "In its magnetic order, a distortion strains the crystal by up to 0.3%, which is averaged out in the structure that is given."]}}